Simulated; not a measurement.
{"reaction": "SiH2(NMe2)2 → SiH3(NMe2) + MeN=CH2", "what": "β-Hydride elimination from NMe2 in bis(dimethylamino)silane, in the gas", "ligands": {"NMe2": "dimethylamido"}, "about": "Each species is calculated as one uncharged molecule in vacuum, in its lowest form found, whatever its form in a real solid, liquid or vapour. Molecules are chosen to fill series, and some have never been made.", "method": {"program": "The DFT code, in Gaussian basis sets, with all electrons and scalar relativity (X2C).", "structures": "Shapes, conformers and spins were searched with the learned potential OrbMol-v2. The lowest few of each spin were then relaxed in PBE0-D3(BJ), which also gave the harmonic vibrations. That used x2c-TZVPPall on C and H, and the energies' basis on other atoms.", "energies": "Single points on those structures, each with a search for lower electronic states, in x2c-TZVPPall (quadruple zeta from K on) with added diffuse functions, and with no counterpoise correction. Open shells are unrestricted, and so is a singlet where that lowers it. Each species has the spin that is lowest in ωB97M-V, which is the main method. ωB97M(2) is a double hybrid.", "CCSD(T)": "On restricted Hartree–Fock orbitals, in x2c-TZVPPall, plus MP2's change on going to x2c-QZVPPall with added diffuse functions. Hf to Hg instead have cc-pwCVTZ-PP and cc-pwCVQZ-PP, with core potentials. The valence is correlated, with any shells just under it, and the rest is frozen. It isn't extrapolated to a complete basis.", "thermal_terms": "An ideal gas at 1 bar, of rigid rotors with PBE0-D3(BJ)'s unscaled harmonic vibrations. The entropy of modes under about 100 cm⁻¹ is damped by Grimme's formula. Only one conformer counts, so entropies and free energies of floppy molecules are rough. All the methods share these terms, and the spin–orbit shift.", "charges_and_bond_orders": "Intrinsic charges and spin populations come from the DFT code's own form of intrinsic atomic orbitals, and bond orders are Wiberg–Mayer indices in similar orbitals.", "spin_orbit_coupling": "Only degenerate radicals' first-order lowering is counted, from their PBE0 orbitals, or for a free atom from the DFT code's built-in PBE atom."}, "check_against_measurements": "This kind of step is unchecked, as the check had no such case. On 16 measured enthalpies of reductive elimination (of H2, CH4, SiH4 or a halogen, mostly from groups 13 and 14), ωB97M-V is off by a mean of 11 kJ/mol (3.7%), and passes the marks that were set beforehand.", "check_of_the_search": "Of 139 random reactions that were searched again, with 2.5 times the effort and other random starts, 0 of 263 species and 2 of 32 saddles came out over 4 kJ/mol lower. The largest fall in a barrier was 41 kJ/mol (13%). The reaction enthalpies moved by a mean of 0.1 kJ/mol (0.04%). That leaves out 1 whose repeat hadn't ended.", "products_less_reactants": {"enthalpy_at_298_K_kJ_per_mol": {"ωB97M-V": 162.7, "PBE0-D3(BJ)": 171.0, "r²SCAN-D4": 163.6, "ωB97M(2)": 161.5, "CCSD(T)": 157.6}, "agreement": "The 5 values agree on its sign. They span 13 kJ/mol, or 8% of ωB97M-V's.", "its_parts_kJ_per_mol": {"ωB97M-V electronic energy": 180.0, "spin–orbit shift": 0.0, "PBE0-D3(BJ) zero-point energy": -18.9, "heating to 298 K": 1.6}, "PBE0-D3(BJ)_entropy_at_298_K_J_per_mol_K": 175, "ωB97M-V_Gibbs_energy_at_1_bar_kJ_per_mol": {"298 K": 111, "500 K": 73, "700 K": 36}, "D3(BJ)_dispersion's_part_of_PBE0's_value_kJ_per_mol": 13.4}, "barrier": {"path": "One step, in the reactant's spin, in which a hydrogen moves from the ligand's β carbon to the centre, through a four-membered ring. No other mechanism was searched, and one may be faster.", "search": "It's the lowest found in 24 tries with the learned potential OrbMol-v2, refined in PBE0-D3(BJ). It was followed downhill to both sides in PBE0-D3(BJ) too.", "check_against_measurements": "This reaction counts as unchecked, as the check had too few cases like it. A check on 9 measured activation energies (of β-hydride elimination from alkyls of B, Al and Ga, and of the decay of SiH4, Si2H6 and GeH4) missed its marks, as only 5 gave a saddle in PBE0. With ωB97M-V added for such saddles, 9 of the same cases give one, and ωB97M-V is off by a mean of 10 kJ/mol (6.3%), and most on Si2H6, whose saddle lies under its products. Its changes between like molecules are 83% off, and too few are clear for a verdict.", "from_the_separate_reactants_to_the_saddle_without_tunnelling": {"enthalpy_at_298_K_kJ_per_mol": {"ωB97M-V": 294.7, "PBE0-D3(BJ)": 282.3, "r²SCAN-D4": 272.0, "ωB97M(2)": 296.9, "CCSD(T)": 295.7}, "agreement": "The 5 values agree on its sign. They span 25 kJ/mol, or 8% of ωB97M-V's.", "its_parts_kJ_per_mol": {"ωB97M-V electronic energy": 307.7, "spin–orbit shift": 0.0, "PBE0-D3(BJ) zero-point energy": -10.5, "heating to 298 K": -2.5}, "PBE0-D3(BJ)_entropy_at_298_K_J_per_mol_K": -10, "ωB97M-V_Gibbs_energy_at_1_bar_kJ_per_mol": {"298 K": 298, "500 K": 299, "700 K": 301}, "D3(BJ)_dispersion's_part_of_PBE0's_value_kJ_per_mol": 1.6}, "saddle_in_PBE0-D3(BJ)": {"imaginary_wavenumber_cm⁻¹": 799, "breaking": [{"bond": "C–H", "length_Å": 1.673, "order": 0.29}, {"bond": "Si–N", "length_Å": 2.027, "order": 0.43}], "forming": [{"bond": "Si–H", "length_Å": 1.641, "order": 0.51}], "moving_hydrogen's_intrinsic_charge_e": -0.12, "centre's_intrinsic_charge_e": 0.86, "atoms_Å": "Si 0.000 0.000 0.000; H -0.282 -1.237 0.781; H 0.570 1.091 -0.836; C 2.661 -0.113 -1.379; N 1.671 -0.920 -0.684; C 0.817 -1.577 -1.451; H 2.988 0.703 -0.736; H 3.531 -0.735 -1.605; H 2.295 0.319 -2.318; H 0.263 -2.402 -1.013; H -0.576 -0.653 -1.390; H 0.915 -1.575 -2.538; C -0.824 2.493 0.955; N -0.764 1.065 1.127; C -1.461 0.617 2.304; H -0.379 3.018 1.811; H -0.279 2.790 0.058; H -1.859 2.844 0.857; H -1.380 -0.466 2.402; H -2.527 0.877 2.265; H -1.045 1.073 3.212"}}, "rates": {"method": "Transition-state theory for this one path, with no tunnelling or recrossing. It's capped where the step or its reverse would outrun the collisions of hard spheres 5 Å across. It's the forward rate alone, in the high-pressure limit, so a small molecule at a reactor's pressure can be far slower, and a surface far faster. The rates aren't checked against measurements, and an error of 10 kJ/mol changes one 8-fold at 300 °C. The methods share their entropies, whose error can be tenfold too, and isn't in the spread.", "200 °C": {"log10_of_the_rate_per_s": {"ωB97M-V": -20.0, "PBE0-D3(BJ)": -18.6, "r²SCAN-D4": -17.5, "ωB97M(2)": -20.3, "CCSD(T)": -20.1}, "spread_across_methods_in_powers_of_ten": 2.8, "in_ωB97M-V": {"set_by": "the saddle", "ΔH_kJ_per_mol": 294, "log10_of_the_prefactor_of_exp(−ΔH/RT)_per_s": 12.4}}, "300 °C": {"log10_of_the_rate_per_s": {"ωB97M-V": -14.2, "PBE0-D3(BJ)": -13.1, "r²SCAN-D4": -12.2, "ωB97M(2)": -14.4, "CCSD(T)": -14.3}, "spread_across_methods_in_powers_of_ten": 2.3, "in_ωB97M-V": {"set_by": "the saddle", "ΔH_kJ_per_mol": 293, "log10_of_the_prefactor_of_exp(−ΔH/RT)_per_s": 12.5}}, "400 °C": {"log10_of_the_rate_per_s": {"ωB97M-V": -10.2, "PBE0-D3(BJ)": -9.2, "r²SCAN-D4": -8.4, "ωB97M(2)": -10.3, "CCSD(T)": -10.2}, "spread_across_methods_in_powers_of_ten": 1.9, "in_ωB97M-V": {"set_by": "the saddle", "ΔH_kJ_per_mol": 293, "log10_of_the_prefactor_of_exp(−ΔH/RT)_per_s": 12.6}}}, "species": [{"species": "SiH2(NMe2)2", "name": "bis(dimethylamino)silane", "formula": "C4H14N2Si", "spin": "singlet", "starts_relaxed": {"by the learned potential": 32, "by DFT, until clearly higher": 2}, "in_PBE0-D3(BJ)": {"bonds_to_the_centre": [{"ligand": "H", "count": 2, "distances_Å": {"Si–H": 1.493}, "bond_order": 0.88, "relaxed_force_constant_N_per_m": 268, "ligand's_intrinsic_charge_e": -0.18}, {"ligand": "NMe2", "count": 2, "distances_Å": {"Si–N": 1.713}, "bond_order": 0.87, "relaxed_force_constant_N_per_m": 427, "ligand's_intrinsic_charge_e": -0.35}], "angles_degrees": {"H–Si–H": [109], "H–Si–N": [103, 116], "N–Si–N": [110]}, "centre's_charge_e": {"intrinsic": 1.05, "Bader": 2.95}, "dipole_moment_D": 0.87, "highest_filled_level_eV": -6.24, "orbital_gap_eV": 6.02, "zero_point_energy_kJ_per_mol": 479.2, "entropy_at_298_K_J_per_mol_K": 412, "strongest_harmonic_infrared_bands_[cm⁻¹,km/mol]": [[916, 303], [1028, 189], [2161, 188], [2984, 393], [3022, 185]], "atoms_Å": "Si 0.000 0.000 0.000; H -1.161 -0.906 -0.244; H -0.040 1.107 -1.000; C 2.685 -0.578 0.168; N 1.348 -1.052 -0.088; C 1.298 -2.361 -0.685; H 2.652 0.399 0.652; H 3.223 -1.263 0.835; H 3.275 -0.484 -0.754; H 1.792 -3.102 -0.045; H 0.263 -2.674 -0.826; H 1.795 -2.391 -1.665; C -0.369 2.203 1.655; N 0.015 0.824 1.501; C 0.128 0.107 2.746; H 0.354 2.742 2.279; H -0.408 2.696 0.683; H -1.355 2.310 2.127; H 0.457 -0.917 2.563; H -0.825 0.070 3.291; H 0.866 0.581 3.406"}}, {"species": "SiH3(NMe2)", "name": "(dimethylamino)silane", "formula": "C2H9NSi", "spin": "singlet", "starts_relaxed": {"by the learned potential": 16, "by DFT, until clearly higher": 1}, "in_PBE0-D3(BJ)": {"bonds_to_the_centre": [{"ligand": "H", "count": 2, "distances_Å": {"Si–H": 1.485}, "bond_order": 0.95, "relaxed_force_constant_N_per_m": 281, "ligand's_intrinsic_charge_e": -0.14}, {"ligand": "H", "count": 1, "distances_Å": {"Si–H": 1.497}, "bond_order": 0.89, "relaxed_force_constant_N_per_m": 265, "ligand's_intrinsic_charge_e": -0.17}, {"ligand": "NMe2", "count": 1, "distances_Å": {"Si–N": 1.717}, "bond_order": 0.89, "relaxed_force_constant_N_per_m": 412, "ligand's_intrinsic_charge_e": -0.34}], "angles_degrees": {"H–Si–H": [107, 111], "H–Si–N": [108, 115]}, "centre's_charge_e": {"intrinsic": 0.79, "Bader": 2.82}, "dipole_moment_D": 0.99, "highest_filled_level_eV": -6.41, "orbital_gap_eV": 6.18, "zero_point_energy_kJ_per_mol": 281.1, "entropy_at_298_K_J_per_mol_K": 327, "strongest_harmonic_infrared_bands_[cm⁻¹,km/mol]": [[968, 325], [2151, 180], [2220, 212], [2979, 172], [3036, 86]], "atoms_Å": "Si 0.000 0.000 0.000; H 1.005 0.355 1.035; H -0.252 1.139 -0.920; H 0.577 -1.113 -0.817; C -2.717 -0.408 0.069; N -1.474 -0.368 0.800; C -1.480 -1.180 1.992; H -3.546 -0.082 0.707; H -2.961 -1.416 -0.300; H -2.676 0.263 -0.791; H -0.539 -1.070 2.533; H -1.625 -2.249 1.778; H -2.289 -0.866 2.663"}}, {"species": "MeN=CH2", "name": "N-methylmethanimine", "formula": "C2H5N", "smiles": "C=NC", "spin": "singlet"}], "run_times": ["search over shapes, conformers and spins, with the learned potential OrbMol-v2, 3 runs (8 to 21 atoms): 16 to 83 s each on 4 vCPUs (AMD EPYC).", "PBE0-D3(BJ) relaxations and vibrations, in the DFT code (21 atoms): 66 s on 8 vCPUs (AMD EPYC).", "single points in four functionals, with PBE0's charges and bond orders, in the DFT code, 2 runs (21 atoms): 60 to 69 s each on 8 vCPUs (AMD EPYC).", "PBE0-D3(BJ) relaxations and vibrations, in the DFT code, 2 runs (8 to 13 atoms): 25 to 34 s each on 4 vCPUs (AMD EPYC).", "single points in four functionals, with PBE0's charges and bond orders, in the DFT code, 2 runs (8 to 13 atoms): 23 to 33 s each on 4 vCPUs (AMD EPYC).", "CCSD(T) in a triple-zeta basis, and MP2 in a quadruple-zeta one, in the DFT code, 3 runs (13 to 21 atoms): 14 to 278 s each on 16 vCPUs (AMD EPYC).", "CCSD(T) in a triple-zeta basis, and MP2 in a quadruple-zeta one, in the DFT code (8 atoms): 6 s on 8 vCPUs (AMD EPYC).", "search for the saddle point, with the learned potential OrbMol-v2 (21 atoms): 258 s on 4 vCPUs (AMD EPYC).", "PBE0-D3(BJ) saddle search and vibrations, in the DFT code (21 atoms): 221 s on 8 vCPUs (AMD EPYC)."]}